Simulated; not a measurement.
{"material": "A free film of cubic P-43m (the rhombohedral R3m phase before any strain) HfO2 with (111) faces, 5 layers of cations thick, at -1.5% biaxial strain, bare", "series": ["A free film of cubic P-43m (the rhombohedral R3m phase before any strain) HfO2 with (111) faces, 5 layers of cations thick, bare. What changes is the strain.", "A free film of HfO2 with faces that come from the fluorite cube's {111}, 5 layers of cations thick, at -1.5% biaxial strain, bare. What changes is the phase and its face.", "A free film of a compound in the phase cubic P-43m (the rhombohedral R3m phase before any strain) with (111) faces, 5 layers of cations thick, at -1.5% biaxial strain, bare. What changes is the compound."], "method": "Plane-wave PAW DFT in VASP 6.6.1, with static nuclei and a 600 eV cutoff, on a neutral periodic film of Hf20O40 with 14 Å of vacuum and a dipole correction. It was cut from the crystal's r²SCAN+rVV10 structure (indexed on a cell of 5.063, 5.063 and 5.063 Å at 90.0°, 90.0° and 90.0°), with a face of 7.053 × 7.053 Å at 60.0°. Energies are on a 1×2 k-mesh that is shifted off Γ. Levels are on a 2×2 one with Γ, which can miss a band's edge, and so are HSE06's energies, as differences from r²SCAN+rVV10's. One-shot HSE06 is HSE06's energy and levels on r²SCAN+rVV10's orbitals, without self-consistency. There is no vibrational energy, substrate or electrode. The learned potential PET-MAD, with an electrostatic term of ours, relaxed 480 arrangements of a face on 1 cut between the layers of cations, with the inside held, and then 13 whole films. It also relaxed 2 starts made from the forms that like films take at another thickness or strain, in a smaller cell or in a like compound. With steps from PET-MAD, r²SCAN+rVV10 relaxed 5 structures, and this is the lowest that keeps the phase. The others ended -0.11, -0.11, -0.11 and -0.11 eV from it. No larger cell was searched, and no other phase unless this film or a like one fell into it. It was held to the symmetry that it was cut with. The other functionals' values are single points on that structure and on its crystal's. By our own marks, a film keeps its phase if at most a twentieth of its middle layers' bonds break, as few are new, and as vectors they lie within 0.11 Å of the crystal's on average. A bond that moves by over 1.2 Å counts as broken.", "known_errors": ["r²SCAN+rVV10's bare surface energies, as means over Wulff shapes, against 17 measured on oxides, nearly all by calorimetry on powders: 28% off on average (our mark is 25%), and 7 are too large in size; the changes between them are 79% off (mark 50%), and 37 of 49 go the right way. This missed our marks. The measurements disagree too: monoclinic ZrO2 has 3.45 J/m² by its heat of solution (Radha et al., 2009), and 1.93 by that of adsorbing water (Drazin and Castro, 2015).", "r²SCAN+rVV10's shifts of the outer atoms, against 18 from diffraction on TiO2, Al2O3, MgO and ZnO: 64% off on average (our mark is 40%), and 12 are too large in size; 16 of 18 have the right sign. This missed our marks.", "The crystals' ionisation energies in HSE06, one-shot or self-consistent, against 9 from photoemission on oxides and GaN: 7% off on average (our mark is 10%), and 3 are too large in size; the changes between them are 71% off (mark 50%), and 24 of 27 go the right way. This missed our marks.", "A search with twice the effort, from another seed, found a lower form, by over 0.02 J/m², in 0 of 40 bare films that keep their phase. The largest gain was 0.00 J/m², or 0% of their mean surface energy.", "The records give the forms so found, but a film with no such start may have missed as much.", "In PBEsol, Quantum ESPRESSO's energies for each area differ from VASP's by 1.1% on average, in 82 of our bare films.", "On average over the 348 of our bare HfO2 films that had both, one-shot HSE06 differs from self-consistent HSE06 by 0.3% in the energy for each area, +0.05 eV (+0.6%) in the ionisation energy and +0.13 eV (+2.5%) in the gap.", "Another code, our DFT code, with its own PAW files, puts the polar, antipolar and tetragonal crystals' r²SCAN+rVV10 energies over the monoclinic's within 2.1 meV per cation of VASP's, and within 3.5%."], "thickness_at_the_crystal's_density_nm": 1.49, "r²SCAN+rVV10_phase": "Of the 59 bonds that its middle has as cut, it has broken 0, and it has made 0 new. As vectors they lie 0.03 Å from the crystal's. The coordination there is 7.4. So it keeps its phase, but only while its symmetry is held. Without its symmetry, the lowest film that was found lies 0.11 eV a cell (6 meV per cation) lower in r²SCAN+rVV10, at the same lattice. Of the 59 bonds that that one's middle has as cut, it has broken 0, and it has made 1 new. As vectors they lie 0.19 Å from the crystal's. The coordination there is 7.1. So it has left its phase, as it was cut. Of the compound's crystals that we calculated, each turned and strained to fit, the nearest to its middle is tetragonal (P4₂/nmc), with the atoms a root-mean-square 0.04 Å off, and the next is cubic P-43m (the rhombohedral R3m phase before any strain), at 0.14 Å.", "energies": {"about": "The film's energy over that of its crystal under the same strain, for the area of its two faces, so it's their mean.", "surface_energy_J_per_m2": {"r²SCAN+rVV10": 1.349, "r²SCAN": 1.101, "PBEsol": 1.044, "LDA": 1.285, "one-shot HSE06": 0.987, "spread_as_percent_of_the_main_value": 27}, "the_compound's_usual_phase": "monoclinic (P2₁/c)", "the_film's_energy_over_that_phase's_crystal_meV_per_cation": {"r²SCAN+rVV10": 527.1, "r²SCAN": 487.8, "PBEsol": 448.1, "LDA": 473.6, "one-shot HSE06": 462.2}, "its_own_crystal's_part_of_that_meV_per_cation": {"r²SCAN+rVV10": 164.4, "r²SCAN": 191.8, "PBEsol": 167.3, "LDA": 128.1, "one-shot HSE06": 196.9}}, "r²SCAN+rVV10_stress": {"about": "The film's stress beyond its crystal's, as the mean of its two faces. It's positive where a face would shrink, and x is along the cell's first axis.", "surface_stress_N_per_m": {"xx": 5.79, "yy": 5.78, "xy": -0.01}, "the_crystal's_own_GPa": {"xx": -4.0, "yy": -4.01, "xy": -0.02}}, "r²SCAN+rVV10_polarisation": {"the_crystal's_bound_charge_by_formal_charges": "0.07 e on each face of the cell (3 μC/cm²), positive on the bottom"}, "levels_eV": {"the_top's_vacuum_over_the_bottom's": {"r²SCAN+rVV10": 0.08, "r²SCAN": 0.08, "PBEsol": 0.07, "LDA": 0.07}, "about_the_edges": "Against the vacuum beside each face. The film's own edges are its last filled and first empty levels, wherever in the film they lie. The crystal's edges are those of the bulk, placed by the mean potential at the middle layers' cations, so they leave out surface states and confinement.", "the_film's_own_edges": {"r²SCAN+rVV10": {"top": {"ionisation_energy": 7.3, "electron_affinity": 2.76}, "bottom": {"ionisation_energy": 7.22, "electron_affinity": 2.68}, "gap": 4.54}, "one-shot HSE06": {"top": {"ionisation_energy": 8.05, "electron_affinity": 2.27}, "bottom": {"ionisation_energy": 7.97, "electron_affinity": 2.19}, "gap": 5.78}}, "the_crystal's_edges": {"r²SCAN+rVV10": {"top": {"ionisation_energy": 7.84, "electron_affinity": 2.93}, "bottom": {"ionisation_energy": 7.76, "electron_affinity": 2.85}, "gap": 4.91}, "one-shot HSE06": {"top": {"ionisation_energy": 8.54, "electron_affinity": 2.44}, "bottom": {"ionisation_energy": 8.46, "electron_affinity": 2.36}, "gap": 6.1}}}, "r²SCAN+rVV10_structure": {"about": "Coordinations are Hoppe's effective ones, with their weighted bond lengths. An anion's charge is Bader's, with its hydrogens'. A face's anions are those down to 1.2 Å under its outer layer of cations.", "space_group_within_0.05_A": "P3m1", "its_cut_leaves_two_like_faces": false, "the_crystal": {"coordination": 7.3, "bond_A": 2.155, "bader_charge_e": 2.68, "anions": ["1 O on 3 cations at 2.09 Å, -1.32 e", "7 O on 4 cations at 2.19 Å, -1.34 e"]}, "layers_of_cations_from_the_top": {"coordination": [6.7, 7.5, 7.4, 7.5, 6.7], "bond_A": [2.162, 2.156, 2.159, 2.159, 2.166], "bader_charge_e": [2.67, 2.68, 2.68, 2.69, 2.68]}, "spacings_between_them_A": [2.923, 2.98, 2.979, 2.924], "their_changes_from_the_crystal's_percent": [-2.1, -0.2, -0.2, -2.0], "each_face's_anions_and_any_foreign_ones_inside": {"top": ["4 O on 3 cations at 2.19 Å, -1.34 e", "4 O on 4 cations at 2.17 Å, -1.34 e"], "bottom": ["4 O on 3 cations at 2.19 Å, -1.34 e", "4 O on 4 cations at 2.17 Å, -1.34 e"]}, "cell_A": [[7.053, 0.0, 0.0], [3.526, 6.108, 0.0], [0.0, 0.0, 27.6]], "fractional_positions": {"O": "0.6667 0.6667 0.7455; 0.1588 0.1588 0.7405; 0.1588 0.6823 0.7405; 0.6823 0.1588 0.7405; 0.3333 0.3333 0.6914; 0.8214 0.8214 0.6831; 0.8214 0.3572 0.6831; 0.3572 0.8214 0.6831; 0.0000 0.0000 0.6392; 0.4889 0.4889 0.6325; 0.4889 0.0222 0.6325; 0.0222 0.4889 0.6325; 0.6667 0.6667 0.5871; 0.1528 0.1528 0.5768; 0.1528 0.6945 0.5768; 0.6945 0.1528 0.5768; 0.3333 0.3333 0.5318; 0.8209 0.8209 0.5241; 0.8209 0.3581 0.5241; 0.3581 0.8209 0.5241; 0.0000 0.0000 0.4791; 0.4851 0.4851 0.4689; 0.4851 0.0297 0.4689; 0.0297 0.4851 0.4689; 0.6667 0.6667 0.4230; 0.1554 0.1554 0.4164; 0.1554 0.6892 0.4164; 0.6892 0.1554 0.4164; 0.3333 0.3333 0.3691; 0.8209 0.8209 0.3615; 0.8209 0.3582 0.3615; 0.3582 0.8209 0.3615; 0.0000 0.0000 0.3161; 0.4903 0.4904 0.3109; 0.4903 0.0193 0.3109; 0.0193 0.4904 0.3109; 0.6667 0.6667 0.2590; 0.1580 0.1580 0.2545; 0.1580 0.6839 0.2545; 0.6839 0.1580 0.2545", "Hf": "0.0000 0.0000 0.7141; 0.9967 0.5016 0.7120; 0.5016 0.9967 0.7120; 0.5016 0.5016 0.7120; 0.3324 0.8338 0.6066; 0.8338 0.3324 0.6066; 0.8338 0.8338 0.6066; 0.3333 0.3333 0.6065; 0.6666 0.1667 0.4991; 0.1667 0.6666 0.4991; 0.1667 0.1667 0.4991; 0.6667 0.6667 0.4972; 0.0007 0.4996 0.3909; 0.4996 0.0007 0.3909; 0.4996 0.4996 0.3909; 0.0000 0.0000 0.3901; 0.3333 0.3333 0.2848; 0.3311 0.8344 0.2848; 0.8344 0.3311 0.2848; 0.8344 0.8344 0.2848"}}, "run_times": ["a crystal's r²SCAN+rVV10 relaxation in VASP, with steps from PET-MAD, 7 runs (12 atoms): 264 to 973 s each on 8 vCPUs (AMD EPYC).", "a search of the faces with the learned potential PET-MAD, 2 runs (60 atoms): 499 to 707 s each on 16 vCPUs (AMD EPYC).", "a film's r²SCAN+rVV10 relaxation in VASP, with steps from PET-MAD, 7 runs (60 atoms): 367 to 2,424 s each on 16 vCPUs (AMD EPYC).", "relaxations with the learned potential PET-MAD (60 atoms): 57 s on 8 vCPUs (AMD EPYC).", "a film's single points in VASP, in r²SCAN+rVV10, r²SCAN, PBEsol and the LDA, with Bader's charges by critic2 (60 atoms): 1,179 s on 16 vCPUs (AMD EPYC).", "a film's one-shot HSE06 single point in VASP, after one in r²SCAN+rVV10 (60 atoms): 1,057 s on 16 vCPUs (AMD EPYC).", "a crystal's single points in VASP, in r²SCAN+rVV10, r²SCAN, PBEsol and the LDA, with Bader's charges by critic2, 3 runs (12 atoms): 249 to 277 s each on 8 vCPUs (AMD EPYC).", "a crystal's one-shot HSE06 single point in VASP, after one in r²SCAN+rVV10, 4 runs (12 atoms): 135 to 286 s each on 8 vCPUs (AMD EPYC).", "a crystal's r²SCAN+rVV10 relaxation in VASP, with steps from PET-MAD, 3 runs (12 to 24 atoms): 415 to 482 s each on 16 vCPUs (AMD EPYC).", "a crystal's single points in VASP, in r²SCAN+rVV10, r²SCAN, PBEsol and the LDA, with Bader's charges by critic2 (12 atoms): 176 s on 16 vCPUs (AMD EPYC)."]}